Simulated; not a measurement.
{"formula": "Tl4CdI6", "space_group": "P4/mnc", "property": "the gap in a hybrid made for molecules, with unscreened exchange at long range", "method": {"name": "a long-range corrected hybrid, starting from the crystal as relaxed in r²SCAN+rVV10", "program": "dft", "settings": {"hybrid": "LC-wPBE"}, "run_in": "LC-ωPBE", "as_run": ["The DFT code calculated the crystal as relaxed in r²SCAN+rVV10, with no atom moved, in LC-ωPBE, which has no exact exchange at short range and 100% at long range, on PBE."], "in_general": "CAM-B3LYP (Yanai et al., 2004) and LC-ωPBE (Vydrov and Scuseria, 2006) lack a crystal's screening. Spin–orbit coupling and zero-point motion are left out. Allowing for those, in our tests CAM-B3LYP's gaps were 1 to 3 eV too wide in semiconductors and main-group oxides, and LC-ωPBE's 4 to 5, reaching 5 and 7 with partly filled d shells. CAM-B3LYP was within about 1 eV in alkali halides and alkaline-earth fluorides. The DFT code gives the levels and the moments. Our own scripts find the band edges, taking levels between the k-mesh's points from a like hybrid of shorter range.", "caveats": ["Spin–orbit coupling, which is left out, may narrow this gap. In our tests on 202 insulators with thallium, pooled over methods from PBE and r²SCAN to hybrids and G₀W₀, it took 0.15 eV off the gap in the median, and up to 1.0."]}, "notes": ["The DFT code calculated the crystal as relaxed in r²SCAN+rVV10, with no atom moved, in LC-ωPBE, which has no exact exchange at short range and 100% at long range, on PBE."], "structure": {"cell": {"a": 9.102, "c": 9.706}, "sites": [["Tl", "8g", 0.1457, 0.6457, 0.25], ["Cd", "2a", 0, 0, 0], ["I", "4e", 0, 0, 0.2933], ["I", "8h", 0.1417, 0.3122, 0]], "relaxed_in": "r²SCAN+rVV10", "starting_structure": "a measured one from the Crystallography Open Database"}, "values": {"band_gap_by_LC-ωPBE_in_eV": 6.76}, "notes_on_the_results": {"notes": ["Band gap (LC-ωPBE): 6.76 eV, direct, at Γ. Spin–orbit coupling, which is left out, may narrow this gap. In our tests on 202 insulators with thallium, pooled over methods from PBE and r²SCAN to hybrids and G₀W₀, it took 0.15 eV off the gap in the median, and up to 1.0. r²SCAN+rVV10's own gap is 2.32 eV, and direct."]}, "run_times": {"this_calculation": ["LC-ωPBE single point (22 atoms, 3×3×3 k-mesh): 5.8 min on 32 vCPUs (AMD EPYC).", "The DFT code, double-range-separated hybrid single point with band energies (22 atoms, 3×3×3 k-mesh, bands at 5 k-points): 6.8 min on 32 vCPUs (Intel Xeon).", "Together these used 6.7 vCPU-hours."]}}